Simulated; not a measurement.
{"formula": "C6H4Br2S3", "space_group": "P2_1/c", "property": "Bader charges", "method": {"name": "r²SCAN+rVV10, with Bader's analysis of the density", "program": "our DFT code", "known_error": "In our tests on over 100 crystals, our DFT code's and VASP's mean charges of an element differed by 0.01 e in the median, and by about 0.3 e at most, in perchlorates, where our DFT code's match a calculation with all the electrons."}, "notes": ["Sites are numbered by element in the order of the structure's list, and are given only where an element's atoms differ by 0.05 e or more.", "A Bader charge is not an oxidation state: in a salt it's usually smaller, and in an alloy it also counts how the atoms share the space.", "Our own script averages the atoms' charges, and gives any maximum of the density on a bond between two like atoms of a non-metal or metalloid to those atoms.", "The remaining notes are on the crystal's structure and ground state.", "In a crystal of molecules, the gap in r²SCAN+rVV10 was typically 35 to 45% narrower than by G₀W₀ in our tests."], "values": {"mean_charges_e": {"C": -0.15, "H": 0.07, "S": 0.22, "Br": -0.01}, "charges_of_unlike_sites_e": {"C1": -0.09, "C2": -0.1, "C3": -0.11, "C4": -0.1, "C5": -0.27, "C6": -0.26, "S1": 0.14, "S2": 0.1, "S3": 0.4}, "mean_basin_volumes_Å3": {"C": 9.8, "H": 6.1, "S": 24.5, "Br": 34.6}}, "structure": {"cell": {"a": 13.021, "b": 5.078, "c": 16.497, "beta": 123.68}, "sites": [["C", "4e", 0.0186, 0.2493, 0.1378], ["C", "4e", 0.0991, 0.2431, 0.0982], ["C", "4e", 0.2174, 0.0635, 0.31], ["C", "4e", 0.256, 0.5766, 0.7557], ["C", "4e", 0.2856, 0.5104, 0.9063], ["C", "4e", 0.35, 0.7496, 0.8139], ["H", "4e", 0.0362, 0.5698, 0.3797], ["H", "4e", 0.0444, 0.5829, 0.8929], ["H", "4e", 0.0412, 0.2635, 0.5185], ["H", "4e", 0.1572, 0.0819, 0.6203], ["S", "4e", 0.1052, 0.1904, 0.7675], ["S", "4e", 0.194, 0.5496, 0.6309], ["S", "4e", 0.393, 0.7515, 0.4326], ["Br", "4e", 0.2808, 0.1488, 0.5065], ["Br", "4e", 0.4253, 0.5153, 0.2749]], "relaxed_in": "r²SCAN+rVV10", "starting_structure": "a measured one from the Crystallography Open Database"}, "ground_state": {"method": "r²SCAN+rVV10", "program": "our DFT code", "energy_above_hull_meV_per_atom": 226, "magnetic_order": "none"}, "run_times": {"this_property": ["Our DFT code, r²SCAN+rVV10 single point with Bader charges (60 atoms, 48 k-points): 67 s on 16 vCPUs (Intel Xeon)."]}}